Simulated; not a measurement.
{"formula": "Sc4MgC2Se", "space_group": "P-6m2", "property": "a calculation that gave no result", "of": {"calculation": "magnetocrystalline anisotropy", "settings": {"functional": "r2SCAN", "self-consistent": false}}, "method": {"name": "magnetocrystalline anisotropy, for the crystal as relaxed in r²SCAN", "program": "dft"}, "notes": ["The remaining notes are on the crystal's structure and ground state.", "r²SCAN can give a metal moments that are too large, or that the real one lacks, and can choose the wrong order."], "caution": "The crystal's structure or ground state is in some doubt; see the notes after the results.", "structure": {"cell": {"a": 3.43, "c": 14.218}, "sites": [["Sc", "2g", 0, 0, 0.3682], ["Sc", "2h", "1/3", "2/3", 0.1986], ["Mg", "1a", 0, 0, 0], ["C", "2i", "2/3", "1/3", 0.2804], ["Se", "1d", "1/3", "2/3", 0.5]], "relaxed_in": "r²SCAN", "starting_structure": "a calculated one from the Open Quantum Materials Database"}, "ground_state": {"method": "r²SCAN", "program": "dft", "energy_above_hull_meV_per_atom": 32, "magnetic_order": "ferromagnetic", "kind_of_order_is_decided_in_this_method": false}, "notes_on_the_results": {"notes": ["The anisotropy is not settled, since the spins' response to spin–orbit coupling could not be solved.", "The remaining notes are on the crystal's structure and ground state.", "The magnetic order is undecided, since a rougher run with opposed spins, which are slight within the atomic spheres, ended near or below parallel spins and wasn't followed up."]}, "run_times": {"this_calculation": ["r²SCAN single point with force-theorem magnetic anisotropy, stopped by an error (8 atoms, 363 k-points, spin-polarised): 29 s on 16 vCPUs (AMD EPYC)."]}}